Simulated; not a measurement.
{"formula": "Ti8Sn2Sb", "space_group": "C2/m", "property": "magnetocrystalline anisotropy and orbital moments", "method": {"name": "r²SCAN with spin–orbit coupling, in the projected form, by second variation, summed by tetrahedra, without the spins' canting", "program": "dft", "known_error": "On 20 ferromagnetic metals in our tests, given their measured structures and orders, it had the measured easy direction for 16 and the anisotropy constant within a factor of two for 10, but another order can reverse its sign. r²SCAN has no unique form for spins that can tilt. On 60 random magnets with small cells, in the DFT code but with smearing, older PAW data and coarser k-meshes, the spin–orbit part in its multicollinear form, which we trust less, differed from the projected form's by a median of 21%, and had the other sign for 6."}, "notes": ["In the calculated order, spins are opposed in all of the Ti1–Ti2 pairs at 2.74 Å and in none of the Ti2–Ti3 pairs at 2.81 Å. An element's sites are numbered as they come in the structure. The real crystal's pattern can be another.", "The anisotropy is for 0 K, and includes the dipolar energy. We haven't tested the orbital moments against measurements.", "The remaining notes are on the crystal's structure and ground state.", "r²SCAN can give a metal moments that are too large, or that the real one lacks, and can choose the wrong order."], "structure": {"cell": {"a": 16.027, "b": 4.758, "c": 5.295, "beta": 94.31}, "sites": [["Ti", "4i", 0.0888, 0, 0.5352], ["Ti", "4i", 0.1731, 0, 0.1029], ["Ti", "4i", 0.2664, 0, 0.6664], ["Ti", "4i", 0.4542, 0, 0.7289], ["Sn", "4i", 0.3507, 0, 0.2088], ["Sb", "2a", 0, 0, 0]], "relaxed_in": "r²SCAN", "starting_structure": "a calculated one from the Alexandria database"}, "values": {"anisotropy_constant_MJ_per_m3": 0.065, "anisotropy_energy_meV_per_magnetic_atom": 0.01, "easy_axis": "[1 0 0.22]", "hard_axis": "c", "direction_is_clear_of_the_k_point_error": true, "orbital_moments_μB": {"spins along [1 0 0.22]": {"Ti1": -0.012, "Ti2": -0.021, "Ti3": -0.016, "Ti4": -0.013}, "spins along b": {"Ti1": -0.006, "Ti2": -0.014, "Ti3": -0.012, "Ti4": -0.008}}}, "ground_state": {"method": "r²SCAN", "program": "dft", "energy_above_hull_meV_per_atom": 47, "magnetic_order": "antiferromagnetic"}, "notes_on_the_results": {"notes": ["Spin–orbit coupling is added to the collinear state by second variation. In r²SCAN the spin moments within atomic spheres are Ti1 ±0.63, Ti2 ±1.04, Ti3 ±0.82, Ti4 ±0.64 μB.", "The easiest direction is [1 0 0.22]. Spins along b cost 0.0101 meV per magnetic atom more, and along c, the hardest, 0.0139. The barrier between the first two is K = 0.065 MJ/m³, to within about 0.022 from the k-points and how they are summed.", "In meV per magnetic atom, the energy along b less that along [1 0 0.22] is made of +0.0152 from spin–orbit coupling in second variation with smearing, +0.0000 from removing the smearing and −0.0051 from the dipolar fields between the atoms (without a sample's shape). Half the change in each element's spin–orbit energy is Ti +0.0120, Sn +0.0036, Sb −0.0004. That splits what two elements cause together equally between them, and would add up to the first part if second order were exact.", "Orbital moments are means over a site's atoms, projected on orthogonalised (Löwdin) atomic orbitals, in second variation, and positive where parallel to the atom's spin.", "The dipolar part is summed over the spin density of the run without spin–orbit coupling. It leaves out each atom's field on itself, taking an atom to be all the points that lie nearest to it. With touching spheres as the atoms, it would be −0.0053 meV per magnetic atom, in place of −0.0051.", "In its projected form, r²SCAN sees the spin density only along the direction that is being tested, so a tilt of the spins away from that direction has no exchange field. Symmetry lets the spins cant when they lie along some of these directions. The projected form leaves out the energy of that canting, which can exceed the whole anisotropy, and reverse its sign.", "The finest k-mesh has 1,536 points. The directions' energies are summed on it by tetrahedra, which have no smearing but converge more slowly with the k-mesh. The density, the spin and orbital moments and the elements' shares have a Gaussian smearing of 0.1 eV. The PAW data and the cutoff, of 396 eV, are the defaults of the DFT code."]}, "run_times": {"this_property": ["r²SCAN single point (11 atoms, 192 k-points, spin-polarised): 53 s on 8 vCPUs (Intel Xeon).", "NumPy and SciPy, dipolar sum over the spin density: 6 s on 8 vCPUs (Intel Xeon).", "r²SCAN single point with force-theorem magnetic anisotropy, continued from the converged state (11 atoms, 192 k-points, 1,536-point k-mesh for the non-self-consistent bands, spin-polarised): 9.3 min on 8 vCPUs (Intel Xeon).", "Together these used 82 vCPU-minutes."]}}